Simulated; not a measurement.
{"formula": "NiTi(PO4)2", "space_group": "R3", "property": "infrared spectrum", "method": {"name": "r²SCAN+U (U = 2.4 eV on Ni and 1.4 eV on Ti), from the harmonic vibrations at Γ and the Born charges, with those charges from Berry phases, and with the electronic permittivity in HSE06", "program": "dft", "known_error": "In our tests of r²SCAN on 200 measured infrared and Raman lines of 41 crystals, half of the frequencies were within 1.6% and nine in ten within 7%, soft ones worst, but no intensity was compared with a measurement; none of those tests was on a magnet."}, "notes": ["In our tests HSE06's electronic permittivity was 5% below the measured one in MnO, and 7 to 25% below PBEsol+U's in four oxides.", "By symmetry, the optical modes are 35A + 35E, seen in both Raman and infrared spectra.", "Only a few kinds of bond are examined in naming a mode's motion, so it may also stretch others.", "The lines are at their harmonic, transverse frequencies. Stability away from Γ wasn't calculated. Intensities are areas, averaged over directions and for a mole of the formula as it's written. A relative one has the largest as 100. Brackets give the direction of the field that is absorbed. Only the main shares of the kinetic energy are given.", "The remaining notes are on the crystal's structure and ground state.", "In our tests on oxides of divalent Mn or Ni, the gap in r²SCAN with a U was mostly too narrow, by up to 1.8 eV.", "r²SCAN+U can choose the wrong magnetic order, or give one to a crystal that really has none."], "structure": {"cell": {"a": 8.543, "c": 20.365}, "sites": [["Ni", "3a", 0, 0, 0], ["Ni", "3a", 0, 0, 0.1381], ["Ni", "3a", 0, 0, 0.4992], ["Ti", "3a", 0, 0, 0.3527], ["Ti", "3a", 0, 0, 0.6427], ["Ti", "3a", 0, 0, 0.8556], ["P", "9b", 0.0379, 0.6681, 0.4149], ["P", "9b", 0.0387, 0.3714, 0.9121], ["O", "9b", 0.0062, 0.1923, 0.3073], ["O", "9b", 0.0044, 0.8109, 0.8096], ["O", "9b", 0.0196, 0.1822, 0.9234], ["O", "9b", 0.0177, 0.8373, 0.4236], ["O", "9b", 0.1303, 0.4626, 0.8504], ["O", "9b", 0.1592, 0.6924, 0.3556], ["O", "9b", 0.1659, 0.6895, 0.7357], ["O", "9b", 0.1641, 0.4907, 0.2425]], "relaxed_in": "r²SCAN+U (U = 2.4 eV on Ni and 1.4 eV on Ti)", "starting_structure": "a calculated one from the Materials Project"}, "values": {"infrared_active_lines": 70, "strongest_line_cm-1": 901, "its_intensity_km_per_mol": 1945, "total_intensity_km_per_mol": 14602, "highest_polar_longitudinal_frequency_cm-1": 1304, "lines": [{"frequency_cm-1": 100, "symmetry": "E (⊥ c)", "relative_intensity": 0, "raman_active": true, "kinetic_energy": "O 84%", "motion": "turns PO₄ groups"}, {"frequency_cm-1": 103, "symmetry": "E (⊥ c)", "relative_intensity": 0, "raman_active": true, "kinetic_energy": "O 81%"}, {"frequency_cm-1": 108, "symmetry": "A (∥ c)", "relative_intensity": 0, "raman_active": true, "kinetic_energy": "O 95%", "motion": "turns PO₄ groups"}, {"frequency_cm-1": 128, "symmetry": "A (∥ c)", "relative_intensity": 0, "raman_active": true, "kinetic_energy": "O 57%, Ni 32%"}, {"frequency_cm-1": 142, "symmetry": "E (⊥ c)", "relative_intensity": 1, "raman_active": true, "kinetic_energy": "Ni 79%"}, {"frequency_cm-1": 146, "symmetry": "E (⊥ c)", "relative_intensity": 0, "raman_active": true, "kinetic_energy": "Ni 51%, O 28%"}, {"frequency_cm-1": 150, "symmetry": "A (∥ c)", "relative_intensity": 0, "raman_active": true, "kinetic_energy": "O 96%", "motion": "turns PO₄ groups"}, {"frequency_cm-1": 160, "symmetry": "E (⊥ c)", "relative_intensity": 0, "raman_active": true, "kinetic_energy": "Ni 45%, O 25%, Ti 21%"}, {"frequency_cm-1": 171, "symmetry": "E (⊥ c)", "relative_intensity": 4, "raman_active": true, "kinetic_energy": "O 49%, Ti 22%, Ni 19%"}, {"frequency_cm-1": 174, "symmetry": "A (∥ c)", "relative_intensity": 0, "raman_active": true, "kinetic_energy": "O 63%, P 20%"}, {"frequency_cm-1": 180, "symmetry": "A (∥ c)", "relative_intensity": 0, "raman_active": true, "kinetic_energy": "O 53%, Ni 18%, P 16%"}, {"frequency_cm-1": 193, "symmetry": "A (∥ c)", "relative_intensity": 0, "raman_active": true, "kinetic_energy": "O 65%, P 23%", "motion": "shifts PO₄ groups"}, {"frequency_cm-1": 204, "symmetry": "A (∥ c)", "relative_intensity": 0, "raman_active": true, "kinetic_energy": "O 54%, Ni 39%"}, {"frequency_cm-1": 208, "symmetry": "E (⊥ c)", "relative_intensity": 0, "raman_active": true, "kinetic_energy": "O 59%, Ti 20%"}, {"frequency_cm-1": 219, "symmetry": "A (∥ c)", "relative_intensity": 10, "raman_active": true, "kinetic_energy": "Ni 48%, O 38%"}, {"frequency_cm-1": 221, "symmetry": "E (⊥ c)", "relative_intensity": 0, "raman_active": true, "kinetic_energy": "O 67%"}, {"frequency_cm-1": 232, "symmetry": "E (⊥ c)", "relative_intensity": 1, "raman_active": true, "kinetic_energy": "O 72%, P 15%"}, {"frequency_cm-1": 245, "symmetry": "E (⊥ c)", "relative_intensity": 5, "raman_active": true, "kinetic_energy": "O 76%"}, {"frequency_cm-1": 251, "symmetry": "A (∥ c)", "relative_intensity": 0, "raman_active": true, "kinetic_energy": "O 62%, Ni 33%"}, {"frequency_cm-1": 265, "symmetry": "A (∥ c)", "relative_intensity": 0, "raman_active": true, "kinetic_energy": "O 56%, Ni 20%"}, {"frequency_cm-1": 267, "symmetry": "E (⊥ c)", "relative_intensity": 4, "raman_active": true, "kinetic_energy": "O 80%"}, {"frequency_cm-1": 268, "symmetry": "A (∥ c)", "relative_intensity": 0, "raman_active": true, "kinetic_energy": "O 67%, P 21%", "motion": "shifts PO₄ groups"}, {"frequency_cm-1": 277, "symmetry": "A (∥ c)", "relative_intensity": 0, "raman_active": true, "kinetic_energy": "O 67%, Ni 18%"}, {"frequency_cm-1": 282, "symmetry": "E (⊥ c)", "relative_intensity": 3, "raman_active": true, "kinetic_energy": "O 89%", "motion": "turns PO₄ groups"}, {"frequency_cm-1": 288, "symmetry": "E (⊥ c)", "relative_intensity": 10, "raman_active": true, "kinetic_energy": "O 78%"}, {"frequency_cm-1": 291, "symmetry": "A (∥ c)", "relative_intensity": 2, "raman_active": true, "kinetic_energy": "O 53%, Ti 32%"}, {"frequency_cm-1": 310, "symmetry": "A (∥ c)", "relative_intensity": 0, "raman_active": true, "kinetic_energy": "O 56%, Ti 39%"}, {"frequency_cm-1": 317, "symmetry": "E (⊥ c)", "relative_intensity": 19, "raman_active": true, "kinetic_energy": "O 59%, Ni 26%"}, {"frequency_cm-1": 344, "symmetry": "A (∥ c)", "relative_intensity": 36, "raman_active": true, "kinetic_energy": "O 52%, Ti 31%"}, {"frequency_cm-1": 344, "symmetry": "E (⊥ c)", "relative_intensity": 29, "raman_active": true, "kinetic_energy": "O 68%, Ti 27%"}, {"frequency_cm-1": 363, "symmetry": "E (⊥ c)", "relative_intensity": 11, "raman_active": true, "kinetic_energy": "O 76%, Ti 20%"}, {"frequency_cm-1": 373, "symmetry": "E (⊥ c)", "relative_intensity": 62, "raman_active": true, "kinetic_energy": "O 66%, Ti 31%"}, {"frequency_cm-1": 379, "symmetry": "E (⊥ c)", "relative_intensity": 19, "raman_active": true, "kinetic_energy": "O 84%", "motion": "bends PO₄ groups"}, {"frequency_cm-1": 388, "symmetry": "A (∥ c)", "relative_intensity": 11, "raman_active": true, "kinetic_energy": "O 71%"}, {"frequency_cm-1": 394, "symmetry": "A (∥ c)", "relative_intensity": 13, "raman_active": true, "kinetic_energy": "O 47%, Ti 42%"}, {"frequency_cm-1": 436, "symmetry": "A (∥ c)", "relative_intensity": 0, "raman_active": true, "kinetic_energy": "O 92%", "motion": "bends PO₄ groups"}, {"frequency_cm-1": 445, "symmetry": "E (⊥ c)", "relative_intensity": 4, "raman_active": true, "kinetic_energy": "O 85%", "motion": "bends PO₄ groups"}, {"frequency_cm-1": 448, "symmetry": "E (⊥ c)", "relative_intensity": 0, "raman_active": true, "kinetic_energy": "O 94%", "motion": "bends PO₄ groups"}, {"frequency_cm-1": 451, "symmetry": "A (∥ c)", "relative_intensity": 0, "raman_active": true, "kinetic_energy": "O 93%", "motion": "bends PO₄ groups"}, {"frequency_cm-1": 465, "symmetry": "A (∥ c)", "relative_intensity": 0, "raman_active": true, "kinetic_energy": "O 93%", "motion": "bends PO₄ groups"}, {"frequency_cm-1": 465, "symmetry": "E (⊥ c)", "relative_intensity": 1, "raman_active": true, "kinetic_energy": "O 93%", "motion": "bends PO₄ groups"}, {"frequency_cm-1": 479, "symmetry": "A (∥ c)", "relative_intensity": 0, "raman_active": true, "kinetic_energy": "O 86%", "motion": "bends PO₄ groups"}, {"frequency_cm-1": 528, "symmetry": "E (⊥ c)", "relative_intensity": 2, "raman_active": true, "kinetic_energy": "O 61%, P 37%", "motion": "bends PO₄ groups"}, {"frequency_cm-1": 536, "symmetry": "E (⊥ c)", "relative_intensity": 0, "raman_active": true, "kinetic_energy": "O 62%, P 35%", "motion": "bends PO₄ groups"}, {"frequency_cm-1": 546, "symmetry": "A (∥ c)", "relative_intensity": 1, "raman_active": true, "kinetic_energy": "O 63%, P 34%", "motion": "bends PO₄ groups"}, {"frequency_cm-1": 549, "symmetry": "A (∥ c)", "relative_intensity": 0, "raman_active": true, "kinetic_energy": "O 57%, P 37%", "motion": "bends PO₄ groups"}, {"frequency_cm-1": 552, "symmetry": "E (⊥ c)", "relative_intensity": 0, "raman_active": true, "kinetic_energy": "O 62%, P 31%", "motion": "bends PO₄ groups"}, {"frequency_cm-1": 558, "symmetry": "A (∥ c)", "relative_intensity": 2, "raman_active": true, "kinetic_energy": "O 56%, P 39%", "motion": "bends PO₄ groups"}, {"frequency_cm-1": 568, "symmetry": "E (⊥ c)", "relative_intensity": 2, "raman_active": true, "kinetic_energy": "O 57%, P 29%", "motion": "bends PO₄ groups"}, {"frequency_cm-1": 582, "symmetry": "A (∥ c)", "relative_intensity": 2, "raman_active": true, "kinetic_energy": "O 55%, P 29%, Ti 16%", "motion": "bends PO₄ groups"}, {"frequency_cm-1": 637, "symmetry": "A (∥ c)", "relative_intensity": 18, "raman_active": true, "kinetic_energy": "O 55%, P 42%", "motion": "bends PO₄ groups"}, {"frequency_cm-1": 661, "symmetry": "E (⊥ c)", "relative_intensity": 1, "raman_active": true, "kinetic_energy": "O 61%, P 30%", "motion": "bends PO₄ groups"}, {"frequency_cm-1": 675, "symmetry": "E (⊥ c)", "relative_intensity": 0, "raman_active": true, "kinetic_energy": "O 60%, P 29%", "motion": "bends PO₄ groups"}, {"frequency_cm-1": 697, "symmetry": "A (∥ c)", "relative_intensity": 0, "raman_active": true, "kinetic_energy": "O 66%, P 23%", "motion": "bends PO₄ groups"}, {"frequency_cm-1": 901, "symmetry": "E (⊥ c)", "relative_intensity": 100, "raman_active": true, "kinetic_energy": "O 61%, P 38%", "motion": "stretches P–O antisymmetrically"}, {"frequency_cm-1": 922, "symmetry": "E (⊥ c)", "relative_intensity": 77, "raman_active": true, "kinetic_energy": "O 64%, P 36%", "motion": "stretches P–O antisymmetrically"}, {"frequency_cm-1": 945, "symmetry": "E (⊥ c)", "relative_intensity": 55, "raman_active": true, "kinetic_energy": "O 63%, P 36%", "motion": "stretches P–O antisymmetrically"}, {"frequency_cm-1": 960, "symmetry": "A (∥ c)", "relative_intensity": 44, "raman_active": true, "kinetic_energy": "O 67%, P 32%", "motion": "stretches P–O antisymmetrically"}, {"frequency_cm-1": 965, "symmetry": "E (⊥ c)", "relative_intensity": 15, "raman_active": true, "kinetic_energy": "O 68%, P 31%", "motion": "stretches P–O antisymmetrically"}, {"frequency_cm-1": 998, "symmetry": "E (⊥ c)", "relative_intensity": 7, "raman_active": true, "kinetic_energy": "O 92%", "motion": "stretches P–O"}, {"frequency_cm-1": 1000, "symmetry": "A (∥ c)", "relative_intensity": 0, "raman_active": true, "kinetic_energy": "O 67%, P 32%", "motion": "stretches P–O antisymmetrically"}, {"frequency_cm-1": 1020, "symmetry": "A (∥ c)", "relative_intensity": 2, "raman_active": true, "kinetic_energy": "O 91%", "motion": "stretches P–O"}, {"frequency_cm-1": 1047, "symmetry": "E (⊥ c)", "relative_intensity": 41, "raman_active": true, "kinetic_energy": "O 91%", "motion": "stretches P–O"}, {"frequency_cm-1": 1061, "symmetry": "A (∥ c)", "relative_intensity": 3, "raman_active": true, "kinetic_energy": "O 98%", "motion": "stretches P–O symmetrically"}, {"frequency_cm-1": 1086, "symmetry": "E (⊥ c)", "relative_intensity": 47, "raman_active": true, "kinetic_energy": "O 63%, P 37%", "motion": "stretches P–O antisymmetrically"}, {"frequency_cm-1": 1148, "symmetry": "A (∥ c)", "relative_intensity": 0, "raman_active": true, "kinetic_energy": "O 69%, P 31%", "motion": "stretches P–O antisymmetrically"}, {"frequency_cm-1": 1154, "symmetry": "A (∥ c)", "relative_intensity": 37, "raman_active": true, "kinetic_energy": "O 70%, P 30%", "motion": "stretches P–O antisymmetrically"}, {"frequency_cm-1": 1165, "symmetry": "A (∥ c)", "relative_intensity": 8, "raman_active": true, "kinetic_energy": "O 66%, P 34%", "motion": "stretches P–O antisymmetrically"}, {"frequency_cm-1": 1228, "symmetry": "E (⊥ c)", "relative_intensity": 15, "raman_active": true, "kinetic_energy": "O 65%, P 35%", "motion": "stretches P–O antisymmetrically"}, {"frequency_cm-1": 1274, "symmetry": "A (∥ c)", "relative_intensity": 18, "raman_active": true, "kinetic_energy": "O 64%, P 36%", "motion": "stretches P–O antisymmetrically"}]}, "ground_state": {"method": "r²SCAN+U", "program": "dft", "energy_above_hull_meV_per_atom": 23, "magnetic_order": "antiferromagnetic"}, "notes_on_the_results": {"notes": ["The Born charges, as means over directions and each element's atoms, are 2.38 for Ni, 5.48 for Ti, 4.36 for P and −2.07 for O. A line's dipole needn't follow from the mean Born charges, since their principal values run from 1.95 to 3.18 for Ni, from 2.96 to 5.34 for P and from −4.66 to −0.92 for O."]}, "run_times": {"this_property": ["r²SCAN+U finite-difference Γ-point phonons with their ground state (72 atoms, 25 k-points, spin-polarised): 4.0 h on 16 vCPUs (Intel Xeon).", "r²SCAN+U single point with Berry-phase polarisation, 73 runs (72 atoms, 4×4×4 k-mesh, spin-polarised): 1.8 to 13 min each on 16 vCPUs, summing to 6.8 h.", "HSE06 single point (72 atoms, 2×2×2 k-mesh, spin-polarised): 3.8 min on 16 vCPUs (Intel Xeon).", "HSE06 DFPT permittivity and Born charges with their ground state (72 atoms, 2×2×2 k-mesh, further k-points of its own for the field's response, spin-polarised): 16 min on 32 vCPUs (Intel Xeon).", "Together these used 182 vCPU-hours."]}}